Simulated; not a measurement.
{"property": "hyperfine couplings of a paramagnetic defect, as ESR and ENDOR would see them", "host": "germanium", "formula": "Ge", "defect": "C on a site of Ge next to an interstitial H", "symbol": "C_Ge–H_i", "charge": 0, "spin_S": "1/2", "method": "Every coupling is calculated by DFT, and not measured, in the plane-wave PAW program VASP 6.6.1 (a patched build), with the tensors as in Szász, Hornos, Marsman and Gali (Phys. Rev. B 88, 075202). Each is under its method's name: the screened hybrid HSE06; DD-PBE0, an unscreened hybrid with a share of 1/ε∞ = 0.065 of exact exchange (with ε∞ from HSE06 in our DFT code); the meta-GGA r²SCAN; or the GGA PBEsol. With less exact exchange a trapped carrier tends to spread further. The cell has 216 sites, on the measured lattice (at 298 K, doi:10.1107/S0021889875010965), with one mean-value k-point, a cutoff of 400 eV and the PAW files C, Ge_GW and H. The starting structure and the spin came from an earlier search over sites, shapes and spins, in r²SCAN and HSE06 in our DFT code. HSE06 relaxed it at that spin, aiming at forces under 0.05 eV/Å. Each method was then made self-consistent at that one structure and spin, from HSE06's orbitals. To show the one k-point's error, which is probably smaller in the hybrids, PBEsol was also run on a 2×2×2 Monkhorst–Pack mesh. The contact term includes VASP's perturbative term for the core's polarisation at C, which VASP finds with a GGA's potential in every method. It leaves out the frozen core's polarisation at Ge. No quadrupole coupling is given for Ge, as the field gradient there depends too much on the PAW file or on spin–orbit coupling. The calculation is scalar-relativistic, with no spin–orbit coupling, and so has no g shift and no orbital term. It has no vibrations either. Nuclear spins, moments and abundances are from EasySpin's table, after Stone (IAEA INDC(NDS)-0658 and 0650).", "lab_check": "For nuclei other than transition-metal guests' own, the method passed its check against 73 measured couplings of 45 centres: HSE06's median error in a coupling's size was 7%, with 65 within 30%. DD-PBE0's was 7%, r²SCAN's 10% and PBEsol's 19%. HSE06's median error in 16 measured quadrupole couplings' sizes was 8%, and 58 of 71 centres had the point group of their source's model. Signs weren't checked, and many of the measured values were read from abstracts or from others' tables. Another 8 measured centres have no finished calculation.", "known_error": "In tests in HSE06 on a few centres, the largest coupling of the atom with the most spin changed by up to 7% in a cell twice as large (5 centres, in SiC, AlN, Si₃N₄ and HfO₂), by up to 3% with a higher cutoff and finer grids (9 centres), and by under 1% when relaxed further (10). In the first two of those tests, weaker couplings changed by up to 11% and 6%. All of those were at the Γ point. For five more centres in smaller cells of InGaZnO₄, In₂O₃ and ZnO, three of them at a mean-value point, the higher cutoff and finer grids changed none by over 4%. In narrower gaps the spin reaches further, and the errors are larger: for Se⁺ in Si, in PBEsol, 512 sites on a mesh changed the nearest Si's coupling by about 20%, and a weaker one by over a factor of two. Each PAW file was tested on a few small radicals or free ions, against all-electron X2C in PySCF in the same functional, with the coupling's operator by our own code. Each isotope below has VASP's error in a for the worst test with s-like spin, and for the worst with pure p or d spin, whose a comes from polarisation alone, where there was such a test. Those errors are percentages of the all-electron HSE06 value, and a positive one lies on the side away from zero. With p or d spin, much of r²SCAN's and PBEsol's difference from HSE06 in a is this error in the core's treatment, so b and the atoms' spins compare the functionals more fairly. The field gradients weren't tested in that way. Quadrupole couplings of B, Zn, Ga, Ge and In may be somewhat off. Searching 61 defects again, with three times the random moves, found a lower state at 7 of their 183 stable charges (4%).", "definitions": "Couplings are for H = S·A·I, with the state's whole spin S, and include the sign of the isotope's magnetic moment. The isotropic part a is the contact term. The axial part b is half of the dipolar principal value of largest size, so an axial tensor has a + 2b along its axis and a − b across it. At g = 2, 28.0 MHz splits a line by 1 mT. Vzz is the electric field gradient's principal value of largest size, and η is |Vxx − Vyy|/|Vzz|. In the methods other than HSE06, b and Vzz are from the principal values whose axes lie nearest to HSE06's. An atom's spin is the net spin, in electrons, of all the space that is nearer to it than to any other atom, so a vacancy's is shared among its neighbours. The parts by angular momentum are those within its PAW sphere, which misses much of a diffuse orbital and can take in some of a neighbour's. Places are in Å from the defect's middle. They and the axes are in the Cartesian frame of the primitive cell below. A small v is a vacancy.", "structure_in_HSE06": {"in_words": "One H lies between the sites, with 1 C at 1.11 Å and 4 Ge at 2.17 to 2.53 Å. One C lies 0.47 Å from a 4-fold site of Ge, with 1 H at 1.11 Å and 3 Ge at 2.05 to 2.06 Å. Those two atoms are 1.11 Å apart.", "atoms_as_element_x_y_z_spin": ["H -0.32 -0.32 -0.32 0.14", "C 0.32 0.32 0.32 0.07", "Ge 1.38 -1.07 1.38 0.01", "Ge -1.08 1.39 1.37 0.01", "Ge 1.38 1.39 -1.09 0.01", "Ge -1.57 -1.56 -1.58 0.44"]}, "spin_on_all_atoms_by_element": {"HSE06": {"C": 0.07, "Ge": 0.8, "H": 0.14}, "DD-PBE0": {"C": 0.06, "Ge": 0.82, "H": 0.12}, "r²SCAN": {"C": 0.07, "Ge": 0.8, "H": 0.13}, "PBEsol": {"C": 0.05, "Ge": 0.84, "H": 0.11}, "PBEsol on the mesh": {"C": 0.06, "Ge": 0.83, "H": 0.11}}, "isotopes": {"¹³C": {"I": "1/2", "γ/2π_MHz/T": 10.708, "natural_abundance_percent": 1.07, "tests_on_radicals": {"with s-like spin": {"all_electron_a_in_HSE06_MHz": 288, "VASP's_error_percent": {"HSE06": 1, "r²SCAN": 9, "PBEsol": 5}}, "with pure p spin": {"all_electron_a_in_HSE06_MHz": 83.2, "VASP's_error_percent": {"HSE06": 5, "r²SCAN": 40, "PBEsol": 19}}, "VASP's_error_in_b_in_HSE06_percent": 3}}, "¹H": {"I": "1/2", "γ/2π_MHz/T": 42.577, "natural_abundance_percent": 99.9885, "tests_on_radicals": {"with s-like spin": {"all_electron_a_in_HSE06_MHz": 1440, "VASP's_error_percent": {"HSE06": 0, "r²SCAN": 1, "PBEsol": 0}}}}, "⁷³Ge": {"I": "9/2", "γ/2π_MHz/T": -1.49, "Q_barn": -0.19, "natural_abundance_percent": 7.73, "tests_on_radicals": {"with s-like spin": {"all_electron_a_in_HSE06_MHz": -209, "VASP's_error_percent": {"HSE06": 1, "r²SCAN": -2, "PBEsol": 1}}, "with pure p spin": {"all_electron_a_in_HSE06_MHz": -60.2, "VASP's_error_percent": {"HSE06": -3, "r²SCAN": -14, "PBEsol": 0}}, "VASP's_error_in_b_in_HSE06_percent": 1}}}, "about_the_shells": "No symmetry was imposed on the runs. The approximate point group has those of the crystal's operations that keep the nearby atoms within 0.07 Å (0.2 Å in a flexible network, if its bonds match), and the main spins and their couplings within 15%, in HSE06 or on a mesh if one was run. Spins and tensors are averaged over it, since the supercell and its k-point often have less symmetry than the defect. Where they split like nuclei by more than that, the group found is too low. A shell is the nuclei of one element that lie about as far from the defect's middle and whose principal values match within about 5% of the largest, by symmetry or by chance. Its values are their mean, and its place, neighbours and axis are those of one of them. Only the defect's own atoms, those with the most spin and the most strongly coupled are given, and none that lies nearly as close to the defect's image in the next cell. The values are for one frozen structure, whose spin can be gathered on fewer atoms than ESR finds. A real centre that hops or tunnels between like distortions shows their average, and one on another of the host's sites may differ.", "approximate_point_group": "C3v", "shells": [{"nucleus": "¹³C", "count": 1, "role": "the defect's own", "place_Å": "0.32 0.32 0.32", "from_the_nearest_atom_with_the_most_spin_Å": 3.28, "neighbours": "1 H at 1.11 Å and 3 Ge at 2.05 to 2.06 Å", "spin_on_each_atom": {"HSE06": 0.067, "DD-PBE0": 0.06, "r²SCAN": 0.072, "PBEsol": 0.052, "PBEsol on the mesh": 0.056}, "spin_in_its_sphere_in_HSE06": {"s": 0.012, "p": 0.042}, "isotropic_a_MHz": {"HSE06": 84.0, "DD-PBE0": 82.4, "r²SCAN": 91.1, "PBEsol": 81.8, "PBEsol on the mesh": 77.5}, "core's_part_of_a_in_HSE06_MHz": -7.06, "axial_b_MHz": {"HSE06": 7.38, "DD-PBE0": 6.3, "r²SCAN": 7.71, "PBEsol": 4.91, "PBEsol on the mesh": 5.7}, "principal_values_in_HSE06_MHz": [98.8, 76.6, 76.6], "axis_of_b_in_HSE06": "0.58 0.58 0.58"}, {"nucleus": "¹H", "count": 1, "role": "the defect's own", "place_Å": "-0.32 -0.32 -0.32", "from_the_nearest_atom_with_the_most_spin_Å": 2.17, "neighbours": "1 C at 1.11 Å", "spin_on_each_atom": {"HSE06": 0.137, "DD-PBE0": 0.125, "r²SCAN": 0.13, "PBEsol": 0.109, "PBEsol on the mesh": 0.113}, "spin_in_its_sphere_in_HSE06": {"s": -0.005, "p": 0.01}, "isotropic_a_MHz": {"HSE06": -24.1, "DD-PBE0": -15.5, "r²SCAN": -25.2, "PBEsol": -8.5, "PBEsol on the mesh": -7.28}, "axial_b_MHz": {"HSE06": 18.4, "DD-PBE0": 16.0, "r²SCAN": 19.0, "PBEsol": 13.4, "PBEsol on the mesh": 14.1}, "principal_values_in_HSE06_MHz": [-42.6, -42.6, 12.8], "axis_of_b_in_HSE06": "0.58 0.58 0.58"}, {"nucleus": "⁷³Ge", "count": 1, "role": "the one with the most spin in HSE06", "place_Å": "-1.57 -1.56 -1.58", "neighbours": "1 H at 2.17 Å and 3 Ge at 2.41 to 2.42 Å", "spin_on_each_atom": {"HSE06": 0.444, "DD-PBE0": 0.387, "r²SCAN": 0.428, "PBEsol": 0.324, "PBEsol on the mesh": 0.341}, "spin_in_its_sphere_in_HSE06": {"s": 0.026, "p": 0.267, "d": -0.001}, "isotropic_a_MHz": {"HSE06": -68.6, "DD-PBE0": -50.5, "r²SCAN": -64.4, "PBEsol": -42.9, "PBEsol on the mesh": -43.0}, "axial_b_MHz": {"HSE06": -27.5, "DD-PBE0": -24.3, "r²SCAN": -27.2, "PBEsol": -20.4, "PBEsol on the mesh": -21.3}, "principal_values_in_HSE06_MHz": [-124, -41.1, -41.1], "axis_of_b_in_HSE06": "0.58 0.58 0.58"}, {"nucleus": "⁷³Ge", "count": 3, "place_Å": "-1.39 -4.23 -4.25", "from_the_nearest_atom_with_the_most_spin_Å": 3.78, "neighbours": "4 Ge at 2.43 to 2.45 Å", "spin_on_each_atom": {"HSE06": 0.034, "DD-PBE0": 0.034, "r²SCAN": 0.033, "PBEsol": 0.033, "PBEsol on the mesh": 0.033}, "spin_in_its_sphere_in_HSE06": {"s": 0.005, "p": 0.013, "d": 0.002}, "isotropic_a_MHz": {"HSE06": -16.7, "DD-PBE0": -15.7, "r²SCAN": -17.1, "PBEsol": -14.5, "PBEsol on the mesh": -15.6}, "axial_b_MHz": {"HSE06": -1.68, "DD-PBE0": -1.63, "r²SCAN": -1.76, "PBEsol": -1.53, "PBEsol on the mesh": -1.48}, "principal_values_in_HSE06_MHz": [-20.1, -15.3, -14.7], "axis_of_b_in_HSE06": "0.63 0.55 0.55"}, {"nucleus": "⁷³Ge", "count": 3, "place_Å": "-5.64 -5.63 0.04", "from_the_nearest_atom_with_the_most_spin_Å": 5.98, "neighbours": "4 Ge at 2.44 to 2.45 Å", "spin_on_each_atom": {"HSE06": 0.022, "DD-PBE0": 0.023, "r²SCAN": 0.023, "PBEsol": 0.022, "PBEsol on the mesh": 0.023}, "spin_in_its_sphere_in_HSE06": {"s": 0.003, "p": 0.011}, "isotropic_a_MHz": {"HSE06": -10.9, "DD-PBE0": -11.9, "r²SCAN": -11.7, "PBEsol": -12.8, "PBEsol on the mesh": -13.3}, "axial_b_MHz": {"HSE06": -1.19, "DD-PBE0": -1.17, "r²SCAN": -1.25, "PBEsol": -1.06, "PBEsol on the mesh": -1.11}, "principal_values_in_HSE06_MHz": [-13.3, -9.87, -9.61], "axis_of_b_in_HSE06": "-0.56 -0.56 0.60"}, {"nucleus": "⁷³Ge", "count": 3, "place_Å": "0.03 -2.84 -2.86", "from_the_nearest_atom_with_the_most_spin_Å": 2.41, "neighbours": "4 Ge at 2.41 to 2.45 Å", "spin_on_each_atom": {"HSE06": 0.022, "DD-PBE0": 0.024, "r²SCAN": 0.018, "PBEsol": 0.025, "PBEsol on the mesh": 0.025}, "spin_in_its_sphere_in_HSE06": {"s": -0.001, "d": 0.005}, "isotropic_a_MHz": {"HSE06": 3.49, "DD-PBE0": 2.59, "r²SCAN": 0.95, "PBEsol": 1.66, "PBEsol on the mesh": 2.21}, "axial_b_MHz": {"HSE06": -0.76, "DD-PBE0": -0.85, "r²SCAN": -0.74, "PBEsol": -0.87, "PBEsol on the mesh": -0.83}, "principal_values_in_HSE06_MHz": [4.66, 3.82, 1.98], "axis_of_b_in_HSE06": "-0.35 0.66 0.66"}, {"nucleus": "⁷³Ge", "count": 3, "place_Å": "-7.04 -1.36 -7.05", "from_the_nearest_atom_with_the_most_spin_Å": 7.74, "neighbours": "4 Ge at 2.44 to 2.45 Å", "spin_on_each_atom": {"HSE06": 0.008, "DD-PBE0": 0.01, "r²SCAN": 0.009, "PBEsol": 0.011, "PBEsol on the mesh": 0.01}, "spin_in_its_sphere_in_HSE06": {"s": 0.001, "p": 0.003}, "isotropic_a_MHz": {"HSE06": -3.8, "DD-PBE0": -4.45, "r²SCAN": -4.47, "PBEsol": -5.14, "PBEsol on the mesh": -4.69}, "axial_b_MHz": {"HSE06": -0.4, "DD-PBE0": -0.44, "r²SCAN": -0.46, "PBEsol": -0.47, "PBEsol on the mesh": -0.46}, "principal_values_in_HSE06_MHz": [-4.6, -3.46, -3.33], "axis_of_b_in_HSE06": "0.58 0.57 0.58"}], "agreement_between_methods": {"about": "Each is against HSE06. The overlap is 1 − Σ|s − s′|/Σ(|s| + |s′|) over all atoms, and is 1 where their spins are the same. The counts and the mean are over the shells above that have a principal value of 5 MHz or more in HSE06, and the mean is of the changes' sizes, in the principal value whose axis lies nearest to that of HSE06's largest.", "DD-PBE0": {"overlap_of_the_atoms'_spins": 0.92, "shells_with_the_same_sign_of_a": "5 of 5", "same_strongest_shell": true, "mean_change_in_the_largest_principal_value_percent": 13}, "r²SCAN": {"overlap_of_the_atoms'_spins": 0.96, "shells_with_the_same_sign_of_a": "5 of 5", "same_strongest_shell": true, "mean_change_in_the_largest_principal_value_percent": 5}, "PBEsol": {"overlap_of_the_atoms'_spins": 0.84, "shells_with_the_same_sign_of_a": "5 of 5", "same_strongest_shell": false, "mean_change_in_the_largest_principal_value_percent": 23}}, "host_crystal": {"space_group": "Fd-3m", "primitive_cell_Å": ["0.0000 2.8289 -2.8289", "-2.8285 -2.8288 0.0000", "0.0000 2.8289 2.8289"], "supercell_matrix": [[3, 6, 3], [3, 0, 3], [3, 0, -3]], "nearest_image_Å": 17}, "run_times": ["a rough start in PBEsol or PBEsol+U, an HSE06 relaxation, and the couplings in HSE06 and then in the three other methods, and in PBEsol on a mesh, in VASP (217 atoms): 17,411 s on 32 vCPUs (AMD EPYC)."]}